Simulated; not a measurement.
{"formula": "TiV14Mo", "space_group": "Cmmm", "property": "relaxed structure and formation energy", "method": {"name": "r²SCAN", "program": "dft", "known_error": "On magnetic metals in our tests, it missed measured formation enthalpies by 0.08 eV per atom and volumes by 2% on average. Its competing phases and elements may have used any of our builds. Put on one zero, their energies agreed within 0.13 meV per atom in nine of ten, but about one magnetic run in fifty ended in another state."}, "notes": ["A learned potential took the relaxation's first steps, and DFT finished it. No distortion of lower symmetry was looked for, except any that an order of spins or orbitals brings, so the crystal may be unstable against one.", "The hull is built from a list of measured and predicted phases of these elements, in the same method. Most of those were relaxed by a learned potential and then loosely by DFT, which in a few left the potential's cell as it was.", "In our tests the cohesive energies of 22 transition metals missed by 0.4 eV per atom on average, and a compound carries its elements' errors in proportion.", "The states at the Fermi level are averaged over about 0.1 eV.", "A label such as V1 counts that element's sites, in the structure's order.", "The formation energy is relative to ω-Ti (lower in r²SCAN than its usual form), bcc V and bcc Mo.", "Our list of phases has no other structure of this formula, so none was compared.", "r²SCAN can give a metal moments that are too large, or that the real one lacks, and can choose the wrong order."], "caution": "Some of these results are doubtful; see the notes after them.", "structure": {"cell": {"a": 6.058, "b": 8.547, "c": 8.558}, "sites": [["Ti", "2a", 0, 0, 0], ["V", "2c", 0.5, 0, 0.5], ["V", "2d", 0, 0, 0.5], ["V", "4e", 0.25, 0.25, 0], ["V", "4f", 0.25, 0.25, 0.5], ["V", "8n", 0, 0.2448, 0.2574], ["V", "8o", 0.2558, 0, 0.256], ["Mo", "2b", 0.5, 0, 0]], "relaxed_in": "r²SCAN", "before_relaxation": {"source": "a calculated one from the Alexandria database", "space_group": "Cmmm", "cell": {"a": 6.073, "b": 8.537, "c": 8.548}, "sites": [["Ti", "2a", 0, 0, 0], ["V", "2c", 0.5, 0, 0.5], ["V", "2d", 0, 0, 0.5], ["V", "4e", 0.25, 0.25, 0], ["V", "4f", 0.25, 0.25, 0.5], ["V", "8n", 0, 0.2451, 0.2549], ["V", "8o", 0.2558, 0, 0.2577], ["Mo", "2b", 0.5, 0, 0]]}}, "values": {"formation_energy_eV_per_atom": -0.008, "energy_above_hull_meV_per_atom": 29, "cohesive_energy_eV_per_atom": 4.74, "band_gap_eV": 0.0, "states_at_fermi_level_per_eV_per_atom": 1.29, "unenhanced_sommerfeld_coefficient_mJ_per_K2_per_mol_of_atoms": 3.04, "density_g_per_cm3": 6.42, "volume_Å3_per_atom": 13.85, "magnetic_order": "antiferromagnetic", "kind_of_order_is_decided_in_this_method": true, "net_moment_μB_per_formula_unit": 0.0, "dimensions_of_bonding": 3, "is_polar": false, "nearest_neighbours_Å": {"V–V": 2.56, "Ti–V": 2.62, "V–Mo": 2.62}, "neighbours": {"Ti": "12 V (4 at 2.62, 4 at 2.68 and 4 at 3.04 Å) and 2 Mo at 3.03 Å", "V1, V2 and V4": "14 V (8 at 2.56 to 2.62 and 6 at 2.95 to 3.03 Å)", "V3": "2 Ti at 2.62 Å, 2 Mo at 2.62 Å and 10 V (4 at 2.67, 2 at 3.03 and 4 at 3.06 Å)", "V5": "12 V at 2.57 to 3.03 Å, 1 Ti at 3.04 Å and 1 Mo at 3.10 Å", "V6": "12 V (6 at 2.56 to 2.64 and 6 at 2.96 to 3.10 Å), 1 Mo at 2.64 Å and 1 Ti at 2.68 Å", "Mo": "12 V (4 at 2.62, 4 at 2.64 and 4 at 3.10 Å) and 2 Ti at 3.03 Å"}, "lowest_mixture_of_other_formulas": [{"formula": "V14Mo", "space_group": "P-1", "share_of_atoms": 0.787, "formation_energy_eV_per_atom": -0.04, "structure_is_from": "our own calculations"}, {"formula": "TiV2", "space_group": "I4/mmm", "share_of_atoms": 0.188, "formation_energy_eV_per_atom": -0.016, "structure_is_from": "Alexandria"}, {"formula": "V3Mo2", "space_group": "R-3m", "share_of_atoms": 0.025, "formation_energy_eV_per_atom": -0.121, "structure_is_by_analogy": true}], "energy_above_that_mixture_meV_per_atom": 29}, "notes_on_the_results": {"notes": ["The relaxed crystal is itself among the listed phases, one from Alexandria.", "In its magnetic order, a distortion shifts atoms by up to 0.02 Å, which is averaged out in the structure that is given."]}, "run_times": {"relaxation_and_ground_state": ["The learned potential PET-OMat, first guess at the structure, which DFT may not use (16 atoms): 10 s on 4 vCPUs (AMD EPYC).", "r²SCAN single point, 2 runs (16 atoms, 48 k-points, spin-polarised): 4.6 to 5.5 min each on 4 vCPUs (AMD EPYC).", "r²SCAN relaxation, 3 runs (spin-polarised, 6 steps): from 35 s (16 atoms, 180 k-points) to 1.9 min (32 atoms, 90 k-points) on 16 vCPUs (AMD EPYC), summing to 3.1 min.", "r²SCAN single point (16 atoms, 144 k-points, light settings): 14 s on 4 vCPUs (AMD EPYC).", "r²SCAN single point, 85 runs (spin-polarised): from 12 s (16 atoms, 144 k-points, light settings) to 3.5 min (32 atoms, 480 k-points) on 16 vCPUs, summing to 77 min.", "r²SCAN single point with band energies (32 atoms, 480 k-points, bands at 116 k-points, spin-polarised): 4.3 min on 16 vCPUs (AMD EPYC).", "Together these used 23 vCPU-hours."]}}